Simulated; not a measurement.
{"step": "Al(Me-amd)Cl2* → AlCl2* + Me-amd*", "abbreviations": {"Me-amd": "N,N'-dimethylacetamidinate, C4H9N2"}, "face": "RuAl(100)", "about": "Part of a network of reactions for the thermal atomic layer deposition of RuAl on itself. The slab was cut from the crystal at rev-vdW-DF2's lattice (a = 2.993 Å), and is 8.8 Å thick, with its lowest 57% of atoms held and Al outermost. In rev-vdW-DF2 it had the lowest surface energy of 8 endings of 5 low-index faces that aren't polar, each in its smallest cell, at chemical potentials midway between those of the film's equilibria with its two neighbouring solids. In rev-vdW-DF2's tests of this slab with Cl, CO and an adatom, a finer k-mesh than the energies' moved an energy of adsorption by up to 0.02 eV (0.9%), a wider cell (where the site was the same) by 0.02 eV (0.9%), and more held layers by 0.02 eV (1.2%), where the percentages are of those energies' mean size.", "method": "Plane-wave PAW DFT in our DFT code. rev-vdW-DF2 made the structures and vibrations, from starts that learned potentials proposed, and r²SCAN+rVV10, optB88-vdW and RPBE are single points on those structures. optB88-vdW is close kin to rev-vdW-DF2, so their agreement shows little, and RPBE has no dispersion, so it binds large fragments too weakly. A star marks what is adsorbed. Each fragment is alone in its cell on a clean face, where a film that grows is crowded and rough. Energies are electronic, with no zero-point energy unless they say so. The slab is Al48Ru36, with its lowest 48 atoms held, in a cell of 1.07 nm² by 27.5 Å, with a dipole correction. Its k-mesh is 2×2 shifted for structures and 3×3 for energies, which are extrapolated from a Gaussian smearing of 0.2 eV. Each energy had a search for lower electronic states. rev-vdW-DF2's also tested for a magnet, and the other methods have spin only where it found one. Wavenumbers are with the slab held still, so by the reduced mass the stretch of a bond to one of its atoms is too low, by up to about half where that atom is much the lighter. Reactants and products are each at their lowest found, and apart, from runs that aren't among those timed here. Free molecules and solids were relaxed in rev-vdW-DF2 too, in cells and meshes of their own, and each method has one cutoff for them and the slab. Atoms count as bonded within 1.22 times the sum of their covalent radii plus 0.1 Å, and hollows of different stacking aren't told apart.", "search": "The learned potential PET-MAD began 32 scans, and refined the lowest, which it also tried at 24 other places. DFT tried 1 of the lowest paths, and a lower one may exist. Moves between sites and conformers are taken to be faster than the step. One calculator jumped between all these structures, which is the likely cause of any warning on its trajectory's energy.", "known_errors": ["Against 15 barriers of small molecules on Ru, Rh, Ir and NiAl, derived from measurements (three are those of functionals that match molecular beams, one of them RPBE), the mean absolute error was 0.41 eV (46% of the mean size) in rev-vdW-DF2, 0.50 (55%) in r²SCAN+rVV10, 0.35 (39%) in optB88-vdW and 0.16 (18%) in RPBE. On average rev-vdW-DF2 put the 7 from the gas 0.56 eV (77%) too low, the 5 splittings on the surface 0.29 eV (31%) too low and the 3 recombinations 0.28 eV (22%) too high. In rev-vdW-DF2, 29 differences between them of over 0.2 eV (0.87 on average) were 58% off, and 86% had the right sign. So rev-vdW-DF2 missed our pass mark (0.2 eV and 25%, with differences under 50% off and 85% right in sign). RPBE met it. Trends between faces are barely tested. No measured case had a halogen, a precursor or a large ligand, or was on Mo or a silicide.", "In all 26 whole reactions that were checked against tabulated enthalpies (of metal halides, carbonyls and RuO₄), all four methods put the way from the gaseous precursor to the film too far uphill, by a mean 1.6 to 1.9 eV a molecule (47% to 57% of the mean size). Their spread doesn't show this error, and how it's shared among the steps is unknown.", "A random 162 steps were searched again on PET-MAD alone, about three times as hard and from another seed. In rev-vdW-DF2 its top was over 0.1 eV lower (about 14% of a typical barrier) in 24, and that much higher in 11. Only 10 of the lower ones were converged saddles that lead to the products, and those were at most 0.5 eV lower.", "As a test of the program alone, VASP made r²SCAN+rVV10 single points on the same structures for 1099 steps of smaller fragments without spin. Its barriers differed from our DFT code's by a mean 0.004 eV (0.6% of their mean size), and by at most 0.03."], "outcome": "The top is a saddle that was converged on DFT's forces, with a negative curvature along its mode. DFT relaxations from its two sides gave the structures before and after it. Those could stop at 0.05 eV/Å, so either may be a shelf and no true minimum.", "top_above_the_reactants_eV": {"r²SCAN+rVV10": 1.76, "optB88-vdW": 1.45, "RPBE": 1.27}, "top_above_the_free_molecule_eV": {"r²SCAN+rVV10": -0.71, "optB88-vdW": -1.0, "RPBE": 0.42, "signs": "differ, but only by RPBE's"}, "reaction_energy_eV": {"rev-vdW-DF2": 0.41, "r²SCAN+rVV10": 0.54, "optB88-vdW": 0.4, "RPBE": 0.13, "range": "0.41 eV, 111% of their mean size (0.14 eV without RPBE)", "signs": "agree"}, "rates": {"about": "By transition-state theory, at kT/h over the highest in free energy of the top and the two sides, with no tunnelling, diffusion or count of equivalent paths. Where two fragments meet, a constant is per site, and is to be multiplied by both coverages. The adsorbate's atoms vibrate harmonically on a rigid slab, with imaginary modes and those under 50 cm⁻¹ raised to that, which understates the entropy of what is loosely bound.", "°C": [200, 300, 400], "forward": {"rev-vdW-DF2_zero_point_change_to_the_top_eV": -0.06, "rev-vdW-DF2_prefactor_over_the_top_at_300_°C_per_s": "8.7e+13", "log10_rate_constant_per_s": {"rev-vdW-DF2": [-1.4, 1.3, 3.2], "r²SCAN+rVV10": [-4.2, -1.0, 1.3], "optB88-vdW": [-1.0, 1.7, 3.6], "RPBE": [1.0, 3.3, 4.9], "range": [5.2, 4.3, 3.6], "range_without_RPBE": [3.2, 2.7, 2.3]}}, "backward": {"rev-vdW-DF2_zero_point_change_to_the_top_eV": -0.05, "rev-vdW-DF2_prefactor_over_the_top_at_300_°C_per_s": "1.3e+13", "log10_rate_constant_per_s": {"rev-vdW-DF2": [2.1, 4.0, 5.4], "r²SCAN+rVV10": [0.7, 2.9, 4.4], "optB88-vdW": [2.4, 4.3, 5.7], "RPBE": [1.4, 3.5, 5.0], "range": [1.7, 1.4, 1.3], "range_without_RPBE": [1.7, 1.4, 1.3]}}, "from_the_gas": {"about": "Of an ideal gas that is trapped at every collision, and then either leaves or takes this step, on 15 sites a nm².", "collisions_per_site_and_s_at_10_Pa": [6000.0, 5400.0, 5000.0], "log10_chance_per_collision": {"rev-vdW-DF2": [0.0, 0.0, -0.1], "r²SCAN+rVV10": [0.0, -0.3, -0.9], "optB88-vdW": [0.0, 0.0, 0.0], "RPBE": [-10.8, -9.9, -9.3], "range": [10.8, 9.9, 9.3], "range_without_RPBE": [0.0, 0.3, 0.9]}}}, "in_rev-vdW-DF2": {"apart": {"Al(Me-amd)Cl2*": "Al to 4 Al and 1 Ru; N to 1 Al; Cl to 1 Al (×2)", "AlCl2*": "Al to 4 Al and 1 Ru; Cl to 1 Al", "Me-amd*": "N to 1 Al (×2)"}, "along_the_path": {"before": {"eV_against_the_top_on_the_structures_mesh": -1.41, "parting_Al1–N12_Å": 2.09, "bonded": "Al to 4 Al and 1 Ru; N to 1 Al (×2); Cl to 1 Al"}, "top": {"eV_against_the_top_on_the_structures_mesh": 0.0, "parting_Al1–N12_Å": 4.31, "bonded": "Al to 4 Al and 1 Ru; N to 1 Al; Cl to 1 Al"}, "after": {"eV_against_the_top_on_the_structures_mesh": -1.28, "parting_Al1–N12_Å": 4.9, "bonded": "Al to 4 Al and 1 Ru; N to 1 Al (×2); Cl to 1 Al"}}, "at_the_top": {"bonds_to_the_slab_Å": {"Al1–Ru(s)": [2.37], "Al1–Al(s)": [2.79, 2.85, 2.88, 2.88], "N6–Al(s)": [1.95], "Cl17–Al(s)": [2.6]}, "own_bonds_Å": {"C2–N6": 1.46, "N6–C7": 1.35, "C7–C8": 1.51, "C7–N12": 1.33, "N12–C13": 1.45, "Al1–Cl17": 2.25, "Al1–Cl18": 2.16}, "bader_charge_e": -0.71, "bader_charges_e": {"Al1": 1.89, "C2": 0.32, "N6": -1.37, "C7": 1.0, "C8": 0.01, "N12": -1.2, "C13": 0.34, "Cl18": -0.83}, "work_function_eV": {"clean": 3.36, "with_it": 3.46}, "d_band_centre_of_the_bonded_atoms_when_clean_eV": -1.24, "largest_move_of_a_slab_atom_Å": 0.61, "wavenumbers_cm-1": "125i 36 40 49 56 67 69 90 120 127 144 159 179 191 213 220 225 279 320 396 403 488 521 560 576 795 946 1003 1026 1062 1086 1095 1118 1154 1345 1359 1389 1400 1405 1425 1438 1445 1454 1457 1492 2817 2884 2896 2930 2948 2950 2977 3002 3080", "structure_Å": "Al1 0.00 0.00 1.73; C2 -4.50 2.54 2.90; H3 -3.56 2.76 3.44; H4 -4.66 3.35 2.17; H5 -5.33 2.59 3.62; N6 -4.45 1.27 2.18; C7 -4.23 0.14 2.88; C8 -4.04 0.17 4.38; H9 -4.26 1.14 4.83; H10 -3.00 -0.09 4.62; H11 -4.68 -0.59 4.86; N12 -4.16 -1.01 2.22; C13 -3.92 -2.22 2.98; H14 -4.76 -2.47 3.67; H15 -2.98 -2.20 3.56; H16 -3.84 -3.09 2.29; Cl17 -0.44 1.96 2.73; Cl18 0.12 -1.50 3.28; Ru(s) 0.04 -0.03 -0.65; Al(s) 0.51 -2.30 0.07; Al(s) -0.43 2.25 0.14; Al(s) 2.33 0.42 0.08; Al(s) -2.27 -0.51 0.08; Al(s) -4.51 1.24 0.23"}}, "notes": ["No barrier was sought between the gas and its adsorbed state."], "run_times": ["a search for a fragment's poses with the learned potential PET-MAD (102 atoms): 741 s on 16 vCPUs (Intel Xeon).", "a search for a step's saddles with the learned potential PET-MAD (102 atoms): 1,620 s on 16 vCPUs (AMD EPYC).", "rev-vdW-DF2 search for a saddle and its ends in our DFT code, with the learned potential PET-MAD choosing the steps (102 atoms): 1,596 s on 16 vCPUs (AMD EPYC).", "rev-vdW-DF2 relaxation of a slab in our DFT code (84 atoms): 28 s on 16 vCPUs (AMD EPYC).", "rev-vdW-DF2 single point on a slab in our DFT code, with a search for lower electronic states, 3 runs (84 to 102 atoms): 16 to 307 s each on 16 vCPUs (AMD EPYC).", "r²SCAN+rVV10 single point on a slab in our DFT code, with a search for lower electronic states, 2 runs (84 to 102 atoms): 105 to 334 s each on 16 vCPUs (AMD EPYC, Intel Xeon).", "optB88-vdW single point on a slab in our DFT code, with a search for lower electronic states, 2 runs (84 to 102 atoms): 30 to 49 s each on 16 vCPUs (AMD EPYC).", "RPBE single point on a slab in our DFT code, with a search for lower electronic states, 2 runs (84 to 102 atoms): 25 to 85 s each on 16 vCPUs (AMD EPYC, Intel Xeon).", "rev-vdW-DF2 force constants of an adsorbate by finite differences in our DFT code, 3 runs (102 atoms): 569 to 983 s each on 16 vCPUs (AMD EPYC, Intel Xeon)."]}